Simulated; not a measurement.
{"formula": "Ba5La", "space_group": "Cm", "property": "orbital make-up of the electronic states", "method": {"name": "r²SCAN, with Löwdin's projections of the states", "program": "our DFT code", "known_error": "In our tests on 61 crystals, our DFT code and VASP agreed within 0.05 eV on a centre and 1 point on a share nine times in ten, but another choice of orbitals often changes a share by 10 to 60% of itself, and typically moves a centre by 0.1 eV, or by 0.3 for an early metal's d and 0.7 for a metal's p."}, "notes": ["Our DFT code projects the states on free atoms' orbitals, made orthogonal by Löwdin's method, and our own script averages over energy, so counts and shares are approximate.", "A shell's centre is the mean energy of the middle 80% of its filled states, over all its element's atoms, and its marks are the means around their 10% and 90% points. Its count includes its share of the bonds, so a formally empty shell has one too.", "Energies are from the Fermi level, and states are counted down to −12 eV, or −17 for Ba 5p and La 5d. A shell may have gaps between its marks, so its centre is a mean and needn't be a level. Weight in a distant band can pull a mark far out, and the centre too.", "Densities of states are of both spins, and are converged to about 5%, except beside narrow peaks and in dips. Those at the Fermi level are averaged over about 0.1 eV, so beside a steep edge they take in its tail.", "The rest of the states lies in shells that aren't named, such as most elements' outer s, or in no orbital, as between the atoms. Most metals' empty p shells aren't projected on, so their neighbours' counts and shares take in part of that weight.", "The empty d shell of Ba is projected on for the shares, and not for the counts.", "The d shells of Ba and La are wide enough to take in part of the neighbours' states, so their weight in the filled states and at the Fermi level can be too high.", "The f shell of La is empty in the free atom, so its count is mixed in from other states, and its weight in the filled states and at the Fermi level depends much on the projection.", "These states are calculated without spin–orbit coupling, which would split Ba 5p."], "caution": "The crystal's structure or ground state is in some doubt; see the notes after the results.", "values": {"filled_shells": {"Ba 5p": {"electrons_per_atom": 6.0, "centre_eV": -14.58, "lower_mark_eV": -14.8, "upper_mark_eV": -14.4}, "La 5d": {"electrons_per_atom": 2.6, "centre_eV": -0.68, "lower_mark_eV": -1.3, "upper_mark_eV": -0.2}, "La 4f": {"electrons_per_atom": 0.1, "centre_eV": -0.6, "lower_mark_eV": -1.3, "upper_mark_eV": -0.1}}, "states_at_the_fermi_level_per_eV_per_atom": 0.82, "mean_states_per_eV_per_atom_in_ranges_from_the_fermi_level": {"−1.5 to 0 eV": 1.22, "−0.3 to 0 eV": 0.86, "0 to 0.3 eV": 1.15, "0 to 1.5 eV": 3.3}, "shares_at_the_fermi_level_percent": {"Ba 5d": 64, "La 5d": 21, "La 4f": 1, "the rest": 14}, "states_at_the_fermi_level_per_eV_per_atom_of_its_element": {"Ba 5d": 0.64, "La 5d": 1.02, "La 4f": 0.061}}, "structure": {"cell": {"a": 16.098, "b": 4.519, "c": 10.286, "beta": 105.15}, "sites": [["Ba", "2a", 0, 0, 0], ["Ba", "2a", 0.0386, 0, 0.5981], ["Ba", "2a", 0.3181, 0, 0.6898], ["Ba", "2a", 0.3629, 0, 0.2402], ["Ba", "2a", 0.6622, 0, 0.3334], ["La", "2a", 0.7009, 0, 0.9326]], "relaxed_in": "r²SCAN", "starting_structure": "a calculated one from the Alexandria database"}, "ground_state": {"method": "r²SCAN", "program": "our DFT code", "energy_above_hull_meV_per_atom": 44, "magnetic_order": "ferromagnetic"}, "notes_on_the_results": {"notes": ["Within 1.5 eV of the Fermi level the density of states, per eV and atom and averaged over about 0.1 eV, is highest (8.51) at +1.20 eV. It stays above half of that from +1.02 to +1.43 eV. Within 1.5 eV of the Fermi level it is lowest (0.58) at the lower end of that range.", "The remaining notes are on the crystal's structure and ground state.", "DFT often gives a metal weak moments that the real one lacks, so this one's may not be real."]}, "run_times": {"this_property": ["Our DFT code, r²SCAN single point with density of states, 2 runs (6 atoms, 256 k-points, 1,575-point k-mesh for the density of states, spin-polarised): 17 to 21 min each on 16 vCPUs (Intel Xeon).", "Our DFT code, r²SCAN single point with density of states, 2 runs (6 atoms, 864 k-points, 1,575-point k-mesh for the density of states, spin-polarised): 12 to 19 min each on 32 vCPUs (Intel Xeon).", "Our DFT code, r²SCAN single point with density of states, with its SCF unconverged, 2 runs (6 atoms, 864 k-points, 1,575-point k-mesh for the density of states, spin-polarised): 18 to 25 min each on 16 vCPUs (Intel Xeon).", "Together these used 38 vCPU-hours.", "Of these, the runs added for the analysis of the shells (methods run: r²SCAN) used 21 vCPU-hours.", "Of these, the runs added for the analysis of the Fermi level (methods run: r²SCAN) used 17 vCPU-hours.", "A calculation may also rest on runs that weren't added for it."]}}